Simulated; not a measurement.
{"formula": "Tl3Y3PaS8", "space_group": "R-3m", "property": "magnetic ordering temperature, exchange couplings and magnons", "method": {"name": "r²SCAN+rVV10 fit to collinear orders' energies, with a classical Monte Carlo", "program": "The DFT code and UppASD 6.0.2", "known_error": "Our tests had too few crystals with such spins to give its error."}, "notes": ["These values belong to the calculated collinear order, which may well not be the real one, and another order would have others.", "The couplings are from the energies of collinear orders, with the relaxed crystal held. 6 runs were made, in cells of up to 30 atoms. The k-meshes have 24 to 32 points.", "The Curie–Weiss temperature is much rougher than an ordering temperature, and can have the wrong sign where couplings compete.", "With the same couplings, quantum spins S would have mean-field and Curie–Weiss temperatures (S + 1)/S times as large as these classical ones.", "The remaining notes are on the crystal's structure and ground state.", "Few compounds of Pa have been made, so a missing competing phase is likelier than usual.", "A partly filled 5f shell has several states in r²SCAN, and a calculation can end in one that is up to 0.1 eV per atom above the lowest, with another gap and another ranking of the magnetic orders.", "r²SCAN puts the filled 5f levels of protactinium too high and the empty ones too low, so the real gap may be much wider than r²SCAN's.", "The ground state's band edges weren't searched for again with spin–orbit coupling, so its gap with that may be too wide. The ground state's two gaps alone don't show whether spin–orbit coupling has inverted the bands.", "With spin–orbit coupling a gap in r²SCAN+rVV10 is usually too narrow, unless the bands are inverted, so it needn't be nearer the real one than the gap without.", "r²SCAN+rVV10 can choose the wrong magnetic order, or give one to a crystal that really has none."], "caution": "Some of these results are doubtful; see the notes after them.", "structure": {"cell": {"a": 8.011, "c": 22.397}, "sites": [["Tl", "9d", 0.5, 0, 0.5], ["Y", "9e", 0.5, 0, 0], ["Pa", "3a", 0, 0, 0], ["S", "6c", 0, 0, 0.2673], ["S", "18h", 0.1659, 0.8341, 0.0661]], "relaxed_in": "r²SCAN+rVV10", "starting_structure": "a calculated one from the Alexandria database"}, "values": {"neel_temperature_K": null}, "ground_state": {"method": "r²SCAN+rVV10", "program": "dft", "energy_above_hull_meV_per_atom": 30, "magnetic_order": "antiferromagnetic", "kind_of_order_is_decided_in_this_method": false}, "notes_on_the_results": {"notes": ["Those differ slightly, which adds to the error of any difference between the runs, and can by itself fail a check.", "The fit is too poor for any of the figures below to be given as a value. Such a misfit comes from couplings of more than two spins, from orbitals that are filled differently in different orders, or from longer couplings than could be fitted.", "They are fitted to E = −Σ J e·e over pairs of unit vectors, so a positive J favours parallel spins. There are 2 couplings, out to 8.8 Å, which take in those of longer bonds. Of the couplings, 1 is too small to tell from none, and taken as none. The fit misses the energies by 0.17 meV per spin, where those energies span 0.79 meV per spin. The spins are Pa 1.0 μB, by the orders' net moments. Spin–orbit coupling is left out, and the functional describes the f moments of Pa badly, so what follows may be far from the truth.", "The chief couplings in meV, each with the first atom's number of such neighbours and how their spins lie: Pa–Pa −0.15 (6 at 8.01 Å, 67% opposed).", "All of one atom's couplings add up to: Pa +0.29 meV. In such a sum each counts as positive where it favours this order. In the model, parallel spins lie 0.59 meV per spin above this order, with the structure held.", "Cooled in UppASD, the model ends in a spiral or canted state, 0.07 meV per spin below this order. That gain is 33.3% of the cooled state's energy. In that state the Pa–Pa pairs at 8.01 Å that are parallel in this order have a mean cosine of −0.50, and the Pa–Pa pairs at 8.01 Å that are opposed in this order have a mean cosine of −0.50. The gain is under twice what the fit misses its own energies by, so it doesn't show which state is really lower.", "In a classical Monte Carlo (UppASD) the cooled state orders at 0.52 K, against 1.7 K in mean field. That state isn't the collinear order that was calculated. In one direction its order has next to no stiffness, since its layers or chains are hardly coupled or since couplings cancel, and a lone layer or chain of such spins never quite orders. So the Monte Carlo's figure is only an estimate: the temperature at which the order spreads across the finite sample that was simulated, or across one of its layers. Whether and where the real crystal orders would depend on its anisotropy and on quantum fluctuations, which are left out. The Curie–Weiss temperature is −3.4 K for these classical spins.", "The remaining notes are on the crystal's structure and ground state.", "The ground state's moments on protactinium are the spins alone, without the orbital moments that spin–orbit coupling brings. The real moments on protactinium, and their order, may be quite different, or they may vanish.", "The magnetic order is undecided, since the lowest states are too close to rank with confidence. The spins lie 8.0 Å or more apart and hardly couple, so they would be paramagnetic at all but the lowest temperatures.", "The gap depends on the order: in r²SCAN+rVV10 and on the same k-points, another state, with a net moment of 1.0 μB per formula unit, has a gap that is 0.06 eV narrower."]}, "run_times": {"this_property": ["r²SCAN+rVV10 single point, 5 runs (30 atoms, spin-polarised): from 36 s (32 k-points) to 89 s (24 k-points) on 16 vCPUs (Intel Xeon), summing to 5.4 min.", "r²SCAN+rVV10 single point (30 atoms, 30 k-points, spin-polarised): 36 s on 16 vCPUs (Intel Xeon).", "UppASD, classical Heisenberg Monte Carlo temperature scan with the model's ground state (2 spins and 6 couplings per cell, supercells of some thousands of spins): 1.8 min on 16 vCPUs (AMD EPYC).", "Together these used 2.1 vCPU-hours."]}}